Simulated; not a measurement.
{"formula": "Nb2FeIr5", "space_group": "Amm2", "property": "plasma frequency and Fermi velocity", "method": {"name": "r²SCAN", "program": "The DFT code and BoltzTraP2 26.3.1", "known_error": "In our tests on 28 metals, its plasma frequencies missed the measured ones by 13% in the median and were mostly too high, most of all in the magnets Fe and FeSn, at 1.7 and 2.6 times the measured."}, "notes": ["BoltzTraP2 interpolated the bands from 384 irreducible k-points. The sums over the Fermi surface are at 300 K, without spin–orbit coupling. The plasma frequency is Drude's, unscreened. All electrons are taken to have one mean free path λ, which isn't calculated. Correlations that make electrons heavier are left out.", "These are the figures of the magnetic order that is given, and can change much with that order.", "The remaining notes are on the crystal's structure and ground state.", "r²SCAN puts the magnetic metals Cr, Fe and Co too low in energy beside many of their compounds, so one that has been made can seem unstable, most of all where that element is among its competing phases.", "r²SCAN can give a metal moments that are too large, or that the real one lacks, and can choose the wrong order."], "structure": {"cell": {"a": 4.446, "b": 5.534, "c": 9.526}, "sites": [["Nb", "2a", 0, 0, 0], ["Nb", "2b", 0.5, 0, 0.3284], ["Fe", "2a", 0, 0, 0.503], ["Ir", "2b", 0.5, 0, 0.8268], ["Ir", "4d", 0, 0.2443, 0.7492], ["Ir", "4e", 0.5, 0.2427, 0.5779]], "relaxed_in": "r²SCAN", "starting_structure": "a calculated one from the Open Quantum Materials Database"}, "values": {"plasma_frequency_eV": 3.31, "rms_fermi_velocity_1e5_m_per_s": 3.23, "resistivity_times_mean_free_path_1e-16_ohm_m2": 16.5, "lowest_plasma_frequency_eV": 2.82, "highest_plasma_frequency_eV": 3.62, "resistivity_times_mean_free_path_along_best_axis_1e-16_ohm_m2": 13.7, "resistivity_times_mean_free_path_along_worst_axis_1e-16_ohm_m2": 25.3}, "ground_state": {"method": "r²SCAN", "program": "dft", "energy_above_hull_meV_per_atom": 38, "magnetic_order": "antiferromagnetic"}, "notes_on_the_results": {"notes": ["The plasma frequency is 3.62 eV along b, 3.45 along a and 2.82 along c, with a root mean square of 3.31. On their own k-mesh, these sums have 0.59 states per eV and atom at the Fermi level.", "The resistivity times λ is 13.7 × 10⁻¹⁶ Ω m² along b, 14.4 along a and 25.3 along c, with a harmonic mean of 16.5."]}, "run_times": {"this_property": ["r²SCAN single point with band energies, 5 runs (16 atoms, 378 k-points, spin-polarised): from 33 s (bands at 69 k-points) to 1.9 min (bands at 320 k-points) on 16 vCPUs (AMD EPYC), summing to 7.0 min.", "BoltzTraP2, band interpolation and Boltzmann transport, 3 runs (16 atoms, 18 bands): from 4 s (69 irreducible k-points) to 6 s (384 irreducible k-points) on 4 vCPUs (AMD EPYC), summing to 14 s.", "Together these used 1.9 vCPU-hours."]}}